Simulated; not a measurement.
{"formula": "ZnSiN2", "space_group": "Pna2_1", "property": "relaxed structure and ground state", "method": {"name": "vdW-DF2", "program": "VASP 6.6.1", "in_general": "The crystal is relaxed with density functional theory in VASP, a plane-wave PAW code, using vdW-DF2, a nonlocal van der Waals functional, with spin. DFT starts from a learned potential's guess (PET-MAD or PET-OMat) where that lies near the starting structure, and from the starting structure too where the guess goes far. A few collinear magnetic orders are tried wherever a moment survives, and the relaxation keeps the starting symmetry unless such an order lowers it. All this is at 0 K, for perfectly ordered crystals, without zero-point energy, spin–orbit coupling or a Hubbard U. VASP gives the energies, forces and stresses, and our own optimiser moves the atoms and the cell, with the stress corrected for the finite cutoff."}, "values": {"volume_Å3_per_atom": 11.04, "density_g_per_cm3": 4.57, "formation_energy_eV_per_atom": -0.716, "band_gap_eV": 2.95, "least_direct_gap_eV": 3.29, "magnetic_order": "none"}, "structure": {"cell": {"a": 5.353, "b": 6.409, "c": 5.147}, "sites": [["Zn", "4a", 0.0841, 0.125, 0], ["Si", "4a", 0.071, 0.6251, 0.0009], ["N", "4a", 0.0532, 0.596, 0.3437], ["N", "4a", 0.1109, 0.1545, 0.4081]], "relaxed_in": "vdW-DF2", "starting_structure": "a calculated one from the Materials Project", "before_relaxation": {"space_group": "Pna2_1", "cell": {"a": 5.239, "b": 6.252, "c": 5.025}, "sites": [["Zn", "4a", 0.0835, 0.1244, 0], ["Si", "4a", 0.0727, 0.6251, 0.0006], ["N", "4a", 0.0557, 0.5985, 0.3462], ["N", "4a", 0.108, 0.1522, 0.4054]]}}, "notes_on_the_results": {"notes": ["Relaxed ZnSiN₂: space group Pna2_1, 16 atoms in the primitive cell, 11.04 Å³ per atom, 4.57 g/cm³", "Neighbours: Zn has 4 N (1 at 2.09, 2 at 2.11 and 1 at 2.13 Å) [ZnN₄ tetrahedron, angles 105 to 117°]. Si has 4 N (1 at 1.76 and 3 at 1.78 Å) [SiN₄ tetrahedron]. N1 has 2 Si at 1.76 and 1.78 Å (124° apart) and 2 Zn at 2.09 and 2.11 Å. N2 has 2 Si at 1.78 Å (122° apart) and 2 Zn at 2.11 and 2.13 Å. The shortest Zn–Si distance is 3.06 Å, Si–Si 3.12 Å and Zn–Zn 3.12 Å.", "Formation energy: −0.716 eV per atom, from hcp Zn (space group P6_3/mmc), Si (space group Fd-3m) and N₂ molecules.", "Magnetism: no moments survive from a start with parallel spins.", "Band gap (vdW-DF2): 2.95 eV, indirect, from the zone-boundary point k = (0, 0.5, 0.5) to Γ. The least direct gap is 3.29 eV, at Γ. Here k is in the reciprocal axes of the conventional cell."]}, "run_times": {"this_calculation": ["VASP, vdW-DF2 single point, 2 runs (16 atoms): 35 s (36 k-points, spin-polarised, light settings) and 54 s (120 k-points) on 32 vCPUs (AMD EPYC).", "The learned potential PET-OMat, finite-difference Hessian to precondition DFT's relaxation (16 atoms): 11 s on 4 vCPUs (AMD EPYC).", "VASP, vdW-DF2 relaxation (16 atoms, 36 k-points, 4 steps): 90 s on 32 vCPUs (AMD EPYC).", "VASP, vdW-DF2 single point with band energies (16 atoms, 54 k-points, bands at 109 k-points): 91 s on 32 vCPUs (Intel Xeon).", "Together these used 2.4 vCPU-hours."]}}